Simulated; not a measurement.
{"formula": "LaPdGa2Al", "space_group": "I-4m2", "property": "relaxed structure and formation energy", "method": {"name": "r²SCAN", "program": "dft", "known_error": "On alloys and other crystals with few anions or none in our tests, it missed measured formation enthalpies by 0.05 eV per atom and volumes by 1.5% on average. Its competing phases and elements may have used any of our builds. Put on one zero, their energies agreed within 0.13 meV per atom in nine of ten, but about one magnetic run in fifty ended in another state."}, "notes": ["A learned potential took the relaxation's first steps, and DFT finished it. No distortion of lower symmetry was looked for, except any that an order of spins or orbitals brings, so the crystal may be unstable against one.", "The hull is built from a list of measured and predicted phases of these elements, in the same method. Most of those were relaxed by a learned potential and then loosely by DFT, which in a few left the potential's cell as it was.", "In our tests the cohesive energies of 22 transition metals missed by 0.4 eV per atom on average, and a compound carries its elements' errors in proportion.", "The states at the Fermi level are averaged over about 0.1 eV.", "Our list of phases has no other structure of this formula, so none was compared."], "structure": {"cell": {"a": 4.247, "c": 10.929}, "sites": [["La", "2a", 0, 0, 0], ["Pd", "2c", 0, 0.5, 0.25], ["Ga", "4e", 0, 0, 0.384], ["Al", "2d", 0, 0.5, 0.75]], "relaxed_in": "r²SCAN", "before_relaxation": {"source": "a calculated one from the Alexandria database", "space_group": "I-4m2", "cell": {"a": 4.257, "c": 11.028}, "sites": [["La", "2a", 0, 0, 0], ["Pd", "2c", 0, 0.5, 0.25], ["Ga", "4e", 0, 0, 0.3848], ["Al", "2d", 0, 0.5, 0.75]]}}, "values": {"formation_energy_eV_per_atom": -0.774, "energy_above_hull_meV_per_atom": 89, "cohesive_energy_eV_per_atom": 4.23, "band_gap_eV": 0.0, "states_at_fermi_level_per_eV_per_atom": 0.43, "unenhanced_sommerfeld_coefficient_mJ_per_K2_per_mol_of_atoms": 1.01, "density_g_per_cm3": 6.94, "volume_Å3_per_atom": 19.72, "magnetic_order": "none", "dimensions_of_bonding": 3, "is_polar": false, "nearest_neighbours_Å": {"Ga–Ga": 2.54, "Ga–Al": 2.58, "Pd–Ga": 2.58, "La–Ga": 3.26}, "neighbours": {"La": "8 Ga at 3.26 Å, 4 Pd at 3.46 Å and 4 Al at 3.46 Å", "Pd": "4 Ga at 2.58 Å, 4 Al at 3.00 Å and 4 La at 3.46 Å [distorted cuboctahedron]", "Ga": "1 Ga at 2.54 Å, 2 Pd at 2.58 Å, 2 Al at 2.58 Å and 4 La at 3.26 Å", "Al": "4 Ga at 2.58 Å, 4 Pd at 3.00 Å and 4 La at 3.46 Å [distorted cuboctahedron]"}, "lowest_mixture_of_other_formulas": [{"formula": "LaGa2", "space_group": "P6/mmm", "share_of_atoms": 0.6, "formation_energy_eV_per_atom": -0.819, "structure_is_from": "the Materials Project"}, {"formula": "PdAl", "space_group": "P2_13", "share_of_atoms": 0.4, "formation_energy_eV_per_atom": -0.926, "structure_is_from": "the Materials Project"}], "energy_above_that_mixture_meV_per_atom": 89}, "notes_on_the_results": {"notes": ["The formation energy is relative to double hcp La, fcc Pd (ferromagnetic in r²SCAN, unlike the real metal; the moments lower that metal by about 10 meV per Pd atom), α-Ga and fcc Al.", "No lower state came from starting with parallel or opposed spins."]}, "run_times": {"relaxation_and_ground_state": ["The learned potential PET-MAD, first guess at the structure, which DFT may not use (5 atoms): 10 s on 4 vCPUs (Intel Xeon).", "r²SCAN single point, 10 runs: from 7 s (5 atoms, 392 k-points, light settings) to 27 s (10 atoms, 200 k-points, spin-polarised, light settings) on 4 vCPUs (AMD EPYC), summing to 2.1 min.", "r²SCAN single point (10 atoms, 288 k-points, spin-polarised, light settings): 12 s on 16 vCPUs (AMD EPYC).", "r²SCAN relaxation (5 atoms, 400 k-points, 5 steps): 20 s on 4 vCPUs (AMD EPYC).", "r²SCAN single point with band energies (5 atoms, 512 k-points, bands at 187 k-points): 16 s on 4 vCPUs (AMD EPYC).", "Together these used 15 vCPU-minutes."]}}